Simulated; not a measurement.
{"formula": "SrBiF5", "space_group": "C2/c", "property": "refractive index and optical absorption", "method": {"name": "r²SCAN by independent particles, moved to HSE06's gap, without excitons, local fields, phonons or spin–orbit coupling", "program": "dft", "known_error": "In our tests on 54 crystals with direct gaps over 1.2 eV, it missed the refractive index measured below the gap by 3% on average, while Abbe numbers were about a quarter too high, and absorption near the edge was often only half the measured."}, "notes": ["If p, d or f levels of Bi form a band edge, spin–orbit coupling mixes them, which can brighten a weak or forbidden transition, though not one that parity forbids, and can shrink the spread between polarisations.", "The onsets share the error of HSE06's gap. In our tests on 56 compounds of Tl, Pb or Bi, HSE06 without spin–orbit coupling missed the measured gap by 0.5 eV on average, and was usually too wide.", "Coordinates of k are in the reciprocal axes of the conventional cell.", "The remaining notes are on the crystal's structure and ground state.", "Without spin–orbit coupling, the gap in r²SCAN of a compound of Pb, Bi or Po can be far wider than the real one, as it is in PbTe and Bi₂Te₃.", "With spin–orbit coupling a gap in r²SCAN is usually too narrow, so it needn't be nearer the real one than the gap without."], "caution": "Some of these results are doubtful; see the notes after them.", "values": {"refractive_index_at_long_wavelengths": 1.69, "electronic_permittivity": 2.86, "refractive_index_at_589_nm": 1.71, "refractive_index_at_589_nm_by_polarisation": {"at 35° from c": 1.7, "along b": 1.72, "at 38° from a": 1.72}, "birefringence_at_long_wavelengths": 0.025, "birefringence_at_589_nm": 0.025, "abbe_number": 47, "onset_of_direct_absorption_at_1_per_μm_eV": 6.25, "onset_above_band_gap_eV": 0.23, "onset_of_direct_absorption_at_10_per_μm_eV": 6.39, "direct_absorption_at_589_nm_per_μm": 0, "efficiency_of_an_ideal_solar_cell_0.5_μm_thick_by_direct_absorption_percent": 0.0}, "structure": {"cell": {"a": 4.363, "b": 16.026, "c": 5.783, "beta": 92.67}, "sites": [["Sr", "4e", 0, 0.179, 0.25], ["Bi", "4e", 0, 0.4225, 0.25], ["F", "4e", 0, 0.8689, 0.25], ["F", "8f", 0.0069, 0.3076, 0.9949], ["F", "8f", 0.2439, 0.4582, 0.6082]], "relaxed_in": "r²SCAN", "starting_structure": "a calculated one, made by putting other elements into a structure from the Materials Project or the Crystallography Open Database and relaxing it with the learned potential PET-OMat"}, "ground_state": {"method": "r²SCAN", "program": "dft", "energy_above_hull_meV_per_atom": 21, "magnetic_order": "none"}, "notes_on_the_results": {"notes": ["Every transition is moved up by 0.85 eV, which makes the least direct gap 6.01 eV, as in HSE06. That is also its band gap.", "The transition across r²SCAN's least direct gap, at the zone-boundary point k = (0.5, 0.5, 0), is forbidden or nearly so: its Kane energy 2|p|²/m is under 0.01 eV. The first transition at that point whose mean Kane energy is 1 eV or more lies 0.27 eV higher.", "Some polarisation reaches 1 per μm at 6.24 eV, and at 6.64 eV all of them do, a spread of 0.40 eV. The first polarisation lies at 41° from a and the last along b, 90° apart.", "Up to 13 eV, the mean ε₂, smoothed, has peaks of 2.4 at 7.0 eV and 4.3 at 8.9 eV.", "Spin–orbit coupling, which is left out, narrows the least direct gap by 0.86 eV, and may move the onsets by as much."]}, "run_times": {"this_property": ["HSE06 single point with band energies (14 atoms, 36 k-points, bands at 3 k-points): 12 s on 16 vCPUs (AMD EPYC).", "r²SCAN single point with independent-particle optics, 2 runs (14 atoms, 80 k-points): 17 s (1 k-point for the optics, 38 empty bands) and 5.8 min (54 empty bands) on 4 vCPUs (AMD EPYC).", "Together these used 27 vCPU-minutes."]}}